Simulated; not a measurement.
{"formula": "MoTe2", "space_group": "P-6m2", "property": "lattice thermal conductivity", "of": {"temperature_K": 300}, "method": {"name": "harmonic phonons by finite displacements in r²SCAN+rVV10", "program": "Our DFT code for the forces and phonopy 4.13 for the interpolation, with our own scripts for the force constants and sums", "known_error": "In our tests of r²SCAN, 11 of 136 crystals with a measured structure had an imaginary mode, and in 7 crystals whose lowest mode was at 20i to 73i cm⁻¹, VASP's lay within 9 cm⁻¹ of it."}, "notes": ["The values leave out spin–orbit coupling.", "The remaining notes are on the crystal's structure and ground state.", "Without spin–orbit coupling, a narrow gap in r²SCAN+rVV10 of a compound of Sb, Te, Hg or Tl can be too wide as well as too narrow.", "With spin–orbit coupling a gap in r²SCAN+rVV10 is usually too narrow, so it needn't be nearer the real one than the gap without."], "caution": "Some of these results are doubtful; see the notes after them.", "values": {"conductivity_W_per_m_K": null}, "structure": {"cell": {"a": 3.537, "c": 7.83}, "sites": [["Mo", "1a", 0, 0, 0], ["Te", "2h", "1/3", "2/3", 0.2294]], "relaxed_in": "r²SCAN+rVV10", "starting_structure": "a calculated one from the Alexandria database"}, "ground_state": {"method": "r²SCAN+rVV10", "program": "our DFT code", "energy_above_hull_meV_per_atom": 34, "magnetic_order": "none"}, "notes_on_the_results": {"notes": ["No conductivity was calculated, since the Boltzmann equation needs every phonon to be real.", "There are imaginary modes at 1 of the 8 wavevectors that were calculated. The lowest calculated mode is 14i cm⁻¹ at A. It has 73% of its kinetic energy on Te and 27% on Mo, and moves the atoms mostly perpendicular to c. So the crystal would probably distort at 0 K, unless zero-point motion prevents it. Heat can make such a structure stable, which harmonic phonons can't show.", "The remaining notes are on the crystal's structure and ground state.", "The crystal lies 34 meV per atom above another structure of this formula, a measured one (COD 9009147) in space group P6_3/mmc."]}, "run_times": {"this_property": ["Our DFT code, r²SCAN+rVV10 single point, 5 runs (3 atoms, 576 k-points): 13 to 33 s each on 4 vCPUs (AMD EPYC), summing to 2.4 min.", "Our DFT code, r²SCAN+rVV10 single point, 20 runs: from 13 s (6 atoms, 288 k-points) to 33 s (12 atoms, 144 k-points) on 16 vCPUs (AMD EPYC), summing to 7.0 min.", "Our DFT code, r²SCAN DFPT permittivity and Born charges with their ground state (3 atoms, 324 k-points, further k-points of its own for the field's response): 28 s on 4 vCPUs (AMD EPYC).", "phonopy, phonon spectrum and thermal properties from given force constants (3 atoms): 2 s on 4 vCPUs (AMD EPYC).", "phonopy, phonon density of states from given force constants (3 atoms): 2 s on 4 vCPUs (AMD EPYC).", "Together these used 2.1 vCPU-hours."]}}